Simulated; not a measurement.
{"title": "Dissociative adsorption, on bare Mo(110): W(CO)₆ dissociates at its bond to CO", "sort": "dissociative adsorption", "process": "Steps of this sort occur in chemical vapour and atomic layer deposition. These molecules and this surface are one of many combinations that were calculated for comparison, and need not be a working process.", "equation": "W(CO)₆ → W(CO)₅* + CO*", "notation": "A star marks what is bound to the surface. CO is carbonyl.", "surface": "bare Mo(110)", "molecules": ["W(CO)₆, hexacarbonyltungsten"], "series": [{"series": "on several surfaces: W(CO)₆ dissociates at its bond to CO", "what_changes": "the surface", "here": "bare Mo(110)"}, {"series": "on bare Mo(110): M(CO)₆ dissociates at its bond to CO", "what_changes": "the central atom M", "here": "W"}, {"series": "on bare Mo(110): WL₆ dissociates at its bond to L", "what_changes": "the ligand L", "here": "CO"}, {"series": "on bare Mo(110): W(CO)₆ loses one CO after another, the first as it arrives from the gas", "what_changes": "the number of ligands already lost", "here": 0}], "method": {"slab": "The slab was cut from the bulk crystal, with 4 atomic layers. The lowest 2 are held at the bulk's places. The cell has r²SCAN+rVV10's own lattice constants. For this record DFT relaxed all but the 32 held atoms of the slab's 64 (Mo₆₄), in a periodic cell of 10.89 by 10.89 Å at 109° (1.12 nm²) that is 27.5 Å high.", "dft": "Plane-wave PAW DFT in our DFT code, with a cutoff of 540 eV (around which the plane waves fade out), a 3×3 mesh of k-points centred on Γ, Gaussian smearing of 0.2 eV and a dipole correction. Each gas is one molecule in a box, at the same cutoff. Structures were converged on r²SCAN+rVV10's own forces, to 0.03 eV/Å unless a doubt says otherwise, by our optimiser, in which a learned potential only chooses the next point. Each energy is then a single point with a search for lower electronic states, magnetic ones included. The values in rev-vdW-DF2 and RPBE are such single points on r²SCAN+rVV10's structures, and not those methods' own minima or saddles. RPBE has no dispersion term, so can put a state that dispersion binds, as it does a large adsorbed molecule, far too high.", "search": "Paths were searched with the potential PET-MAD (PET-MAD-S 1.6, learned from r²SCAN without spin), with D3(BJ) added. From 6 choices of reacting atoms it relaxed 224 poses with the bonds half made, tried to climb from 32 of them to saddles, and drove the bonds from 20 other starts, and found 12 paths, repeats included. The choices were of these sorts: over one Mo atom; with the molecule's W brought to a Mo atom bonded to ten Mo, and its C to a Mo atom bonded to ten Mo; with only the ligand brought to a Mo atom bonded to ten Mo. A second learned potential made 179 further searches for saddles and relaxed 200 poses of the adsorbed gas. 5 of the lowest paths were then tried in DFT. The record gives one that runs downhill from the gas if there is one, and otherwise the lowest, preferring those without side reactions. Each saddle has a negative curvature in DFT, and was followed down on both sides. A lower path, or another reaction altogether, may exist. Any barrier between the gas and the path's start wasn't searched for in DFT.", "zero_point_terms": "They are harmonic, from the vibrations of 14 atoms at and around the reacting bonds, with all the others held. Each is for r²SCAN+rVV10's own states, and needn't suit a method whose value is between others.", "warnings": "The optimiser's points go through the program's interface for dynamics, which can warn of a trajectory's energy whenever the search jumps to an unrelated structure. A real change of electronic state at a given structure shows against its single point, and is then listed as a doubt."}, "known_errors": ["This sort of step missed our check against measurements. Against 10 barriers from the gas to the dissociation of H₂, CH₄ and NH₃ on elemental metals, derived from experiments, r²SCAN+rVV10 was off by 0.34 eV on average (55% of their mean size), and too low in 9. Of 24 differences over 0.3 eV between those cases, r²SCAN+rVV10 had the right sign in 24, and was off by 0.26 eV (35%) on average. Most of the references are for a rigid face, where ours relaxes. That of H₂ on Ru is on the way in from the gas, where ours is a later saddle. No precursor was checked.", "In 97 random steps of this kind, searched with one potential, a second search with twice the tries found a path more than 0.1 eV lower, or one with no barrier, in 16, where barriers averaged 0.9 eV. Three slower ones hadn't ended, and neither search can find a mechanism that wasn't among its routes.", "On our structures, mostly of non-metals, VASP's single points repeated 133 of r²SCAN+rVV10's barriers to 0.008 eV on average (1% of their mean size), and 159 reaction energies to 0.012 eV (1%). A finer k-mesh moved such values by under 0.01 eV on average (under 1%), and by 0.17 eV at most.", "Energies are electronic ones, extrapolated to no smearing, with no zero-point, thermal or entropy terms and no spin–orbit coupling. They hold for this slab and coverage, and the slab's size wasn't varied for this case."], "reacting_bonds": {"site_and_mechanism": "with only the ligand brought to a Mo atom bonded to ten Mo", "bonds_to_break": ["W65–C68"], "pairs_that_the_search_drew_together": ["C68–Mo52"]}, "outcome": "One saddle was found on the path.", "values": [{"quantity": "barrier", "definition": "The energy of the saddle less that of the adsorbed complex.", "eV": {"r²SCAN+rVV10": 0.07, "rev-vdW-DF2": 0.18, "RPBE": 0.24}, "agreement": "The slab's 2 methods with dispersion span 0.11 eV.", "zero_point_term_to_add_eV": {"r²SCAN+rVV10": -0.02}}, {"quantity": "saddle's energy from the gas", "definition": "The energy of the saddle less that of the reactants apart. It's negative where the saddle lies below the gas's level.", "eV": {"r²SCAN+rVV10": -5.24, "rev-vdW-DF2": -4.56, "RPBE": -1.93}, "agreement": "The slab's 2 methods with dispersion agree on the sign, and span 0.68 eV, or 13% of r²SCAN+rVV10's value. RPBE, without dispersion, has the same sign as r²SCAN+rVV10.", "zero_point_term_to_add_eV": {"r²SCAN+rVV10": -0.12}}, {"quantity": "reverse barrier", "definition": "The energy of the saddle less that of the path's end.", "eV": {"r²SCAN+rVV10": 0.52, "rev-vdW-DF2": 0.51, "RPBE": 0.51}, "agreement": "The slab's 2 methods with dispersion span 0.01 eV, or 2% of r²SCAN+rVV10's value.", "zero_point_term_to_add_eV": {"r²SCAN+rVV10": -0.01}}, {"quantity": "adsorption energy", "definition": "The energy of the adsorbed complex less that of the reactants apart. It's negative where the gas binds, before it reacts. Only places near the reacting sites were searched.", "eV": {"r²SCAN+rVV10": -5.32, "rev-vdW-DF2": -4.74, "RPBE": -2.18}, "agreement": "The slab's 2 methods with dispersion agree on the sign, and span 0.58 eV, or 11% of r²SCAN+rVV10's value. RPBE, without dispersion, has the same sign as r²SCAN+rVV10.", "zero_point_term_to_add_eV": {"r²SCAN+rVV10": -0.11}}, {"quantity": "reaction energy", "definition": "The energy of the path's end less that of the reactants apart. It's negative where the step releases energy. The product is the minimum in which this path ends, and may not be the lowest.", "eV": {"r²SCAN+rVV10": -5.76, "rev-vdW-DF2": -5.07, "RPBE": -2.44}, "agreement": "The slab's 2 methods with dispersion agree on the sign, and span 0.69 eV, or 12% of r²SCAN+rVV10's value. RPBE, without dispersion, has the same sign as r²SCAN+rVV10.", "zero_point_term_to_add_eV": {"r²SCAN+rVV10": -0.11}}, {"quantity": "reaction energy to the lowest product found", "definition": "The same equation's energy, to the lowest product of a separate search over sites and conformers, which a learned potential proposed and DFT relaxed. No path to that product was calculated. This case's series take this value. Its route or site, before it relaxed: with only the ligand brought to a Mo atom bonded to ten Mo. In it C68 is bonded to O69, Mo51, Mo56 and Mo52.", "eV": {"r²SCAN+rVV10": -6.4, "rev-vdW-DF2": -5.62, "RPBE": -2.76}, "agreement": "The slab's 2 methods with dispersion agree on the sign, and span 0.78 eV, or 12% of r²SCAN+rVV10's value. RPBE, without dispersion, has the same sign as r²SCAN+rVV10."}], "rate_constants": {"about": "log₁₀ of rates in s⁻¹ over one saddle at one site, by harmonic transition-state theory. Each takes its method's energies, and r²SCAN+rVV10's quantum vibrations of the atoms that the zero-point terms cover, with those under 50 cm⁻¹ raised to that. The spread is that of the methods with dispersion. It isn't the whole error, since tunnelling, other paths, anharmonic motion and the other atoms' entropy are left out. None is given where a barrier is too low for the theory, or from a molecule that the method binds by under 3kT. They haven't been checked against measurements, and aren't rates of growth or etching.", "tables": [{"of": "From the adsorbed complex over the saddle. The molecule can desorb instead, so this doesn't rank gases by how readily they react.", "rates": [{"celsius": 100, "log10_per_second": {"r²SCAN+rVV10": 11.6, "rev-vdW-DF2": 10.2, "RPBE": 9.3}, "spread_in_decades": 1.4}, {"celsius": 200, "log10_per_second": {"r²SCAN+rVV10": 11.8, "rev-vdW-DF2": 10.6, "RPBE": 10.0}, "spread_in_decades": 1.2}, {"celsius": 300, "log10_per_second": {"r²SCAN+rVV10": 11.9, "rev-vdW-DF2": 11.0, "RPBE": 10.4}, "spread_in_decades": 0.9}, {"celsius": 400, "log10_per_second": {"r²SCAN+rVV10": 12.0, "rev-vdW-DF2": 11.2, "RPBE": 10.7}, "spread_in_decades": 0.8}]}, {"of": "Backwards from the path's end over the saddle.", "rates": [{"celsius": 100, "log10_per_second": {"r²SCAN+rVV10": 5.5, "rev-vdW-DF2": 5.6, "RPBE": 5.5}, "spread_in_decades": 0.1}, {"celsius": 200, "log10_per_second": {"r²SCAN+rVV10": 6.9, "rev-vdW-DF2": 7.0, "RPBE": 7.0}, "spread_in_decades": 0.1}, {"celsius": 300, "log10_per_second": {"r²SCAN+rVV10": 7.9, "rev-vdW-DF2": 7.9, "RPBE": 7.9}, "spread_in_decades": 0.0}, {"celsius": 400, "log10_per_second": {"r²SCAN+rVV10": 8.5, "rev-vdW-DF2": 8.6, "RPBE": 8.6}, "spread_in_decades": 0.1}]}]}, "states": {"about": "All of these are r²SCAN+rVV10's, unless a key names another method. An atom's number is its place in the cell, and a bonded neighbour is any atom within about 1.3 times the sum of the covalent radii, which at a saddle can be a mere contact. Energies count from the surface before the step, with any arriving gas far away. An imaginary wavenumber is from DFT's curvature along a direction that the optimiser's model gave, so its size is a lower limit. Stiff vibrations are the harmonic ones above 1300 cm⁻¹, of the atoms around the reacting bonds alone. Where a molecule has no bound empty level, its LUMO is a state of its box. A d band's centre is taken from 10 eV below the Fermi level to 5 eV above. The dipole is the whole cell's, and is positive where its positive end is on top.", "in_order": [{"state": "the surface before the step", "is": "a minimum", "bonded_neighbours_Å": {"Mo52": "10 Mo at 2.65 to 3.14"}, "bader_charges_e": {"Mo52": -0.07}, "work_function_eV": 4.74, "d_band_centres_from_the_fermi_level_eV": {"Mo52": -0.34}, "dipole_e_Å": 0.08}, {"state": "the arriving gas", "is": "a molecule of WC₆O₆", "lengths_Å": {"W65–C68": 2.05}, "stiff_vibrations_per_cm": [2039, 2039, 2040, 2065, 2066, 2168], "bonded_neighbours_Å": {"W65": "C76 2.05, C68 2.05, C72 2.05, C70 2.05, C74 2.05, C66 2.05", "C68": "O69 1.14, W65 2.05"}, "bader_charges_e": {"W65": 1.63, "C68": 0.9}, "homo_lumo_gap_eV": {"r²SCAN+rVV10": 3.86}}, {"state": "the adsorbed complex", "is": "a minimum off the path, the lowest that was found with the gas whole, which may lie at another site", "energy_eV": -5.32, "lengths_Å": {"W65–C68": 2.29, "C70–Mo56": 2.03, "C68–Mo49": 2.05}, "stiff_vibrations_per_cm": [1341, 2034, 2052, 2092], "bonded_neighbours_Å": {"Mo49": "C68 2.05, C66 2.59, 10 Mo at 2.64 to 3.35, W65 3.04", "Mo56": "C70 2.03, 10 Mo at 2.60 to 3.30, W65 3.32", "W65": "C72 2.01, C74 2.03, C76 2.03, C66 2.23, C68 2.29, C70 2.46, Mo53 2.69, Mo52 2.97, Mo49 3.04, Mo56 3.32", "C68": "O69 1.35, Mo49 2.05, Mo54 2.25, Mo53 2.26, W65 2.29", "C70": "O71 1.36, Mo56 2.03, Mo53 2.21, Mo57 2.30, W65 2.46"}, "bader_charges_e": {"Mo49": 0.34, "Mo56": 0.28, "W65": 1.4, "C68": -0.26, "C70": -0.26, "sum over the atoms from the gas": -3.18}, "work_function_eV": 5.03, "dipole_e_Å": -0.13, "other_bonds_since_the_reactants": "Mo49–W65, Mo49–C66, Mo49–C68, Mo50–O69, Mo52–W65, Mo52–C66, Mo53–W65, Mo53–C68 and 10 more formed"}, {"state": "the path's start", "is": "a minimum", "energy_eV": -5.29, "lengths_Å": {"W65–C68": 2.43, "C68–Mo52": 2.23}, "other_bonds_since_the_reactants": "Mo49–W65, Mo49–C66, Mo49–O67, Mo49–C70, Mo50–O67, Mo51–C68, Mo51–O69, Mo52–W65 and 11 more formed"}, {"state": "the saddle", "is": "a saddle", "energy_eV": -5.24, "lengths_Å": {"W65–C68": 2.49, "C68–Mo52": 2.33}, "imaginary_wavenumber_per_cm": 59, "stiff_vibrations_per_cm": [2026, 2053, 2092], "bonded_neighbours_Å": {"Mo52": "C70 2.33, C68 2.33, 10 Mo at 2.61 to 3.42, W65 2.68", "W65": "C74 2.02, C76 2.02, C72 2.03, C66 2.24, C70 2.28, C68 2.49, Mo52 2.68, Mo49 2.97, Mo53 2.98, Mo56 3.28", "C68": "O69 1.31, Mo56 2.02, Mo51 2.28, Mo52 2.33, W65 2.49"}, "bader_charges_e": {"Mo52": 0.4, "W65": 1.38, "C68": -0.11, "sum over the atoms from the gas": -3.41}, "work_function_eV": 4.96, "dipole_e_Å": -0.09, "other_bonds_since_the_reactants": "Mo49–W65, Mo49–C66, Mo49–O67, Mo49–C70, Mo50–O67, Mo51–C68, Mo51–O69, Mo52–W65 and 10 more formed"}, {"state": "the path's end", "is": "a minimum", "energy_eV": -5.76, "lengths_Å": {"W65–C68": 3.74, "C68–Mo52": 3.19}, "stiff_vibrations_per_cm": [1429, 2002, 2027, 2077], "bonded_neighbours_Å": {"Mo52": "C70 2.32, 10 Mo at 2.62 to 3.35, W65 2.74", "W65": "C74 2.02, C72 2.04, C76 2.05, C66 2.17, C70 2.20, Mo52 2.74, Mo53 2.76, Mo49 2.85, Mo56 3.35", "C68": "O69 1.26, Mo56 1.95, Mo55 2.25, Mo51 2.34"}, "bader_charges_e": {"Mo52": 0.28, "W65": 1.27, "C68": 0.12, "sum over the atoms from the gas": -3.4}, "work_function_eV": 5.11, "dipole_e_Å": -0.18, "other_bonds_since_the_reactants": "Mo49–W65, Mo49–C66, Mo49–C70, Mo50–O67, Mo51–C68, Mo51–O69, Mo52–W65, Mo52–C70 and 11 more formed"}]}, "structures": {"about": "Positions in Å of the reacting groups and the atoms that hold them, with the vacuum along +z. The slab is periodic in its plane, so two bonded atoms may be printed a cell apart. The minima and saddles are r²SCAN+rVV10's.", "the path's start": "Mo49 3.68 5.11 12.63; Mo50 2.68 7.67 12.62; Mo51 5.39 0.00 12.67; Mo52 4.43 2.45 12.68; Mo53 6.52 5.23 12.63; Mo54 5.45 7.76 12.67; Mo55 8.15 -0.02 12.70; Mo56 7.26 2.72 12.63; Mo61 0.85 5.07 12.72; Mo64 1.81 2.50 12.61; W65 5.15 3.78 14.88; C66 5.14 5.88 14.04; O67 4.17 6.83 14.19; C68 6.10 1.74 13.96; O69 6.53 0.52 14.38; C70 3.03 3.74 13.99; O71 1.75 3.68 14.39; C72 6.97 4.02 15.76; O73 7.96 4.15 16.31; C74 4.13 4.90 16.22; O75 3.54 5.51 16.98; C76 4.76 2.26 16.16; O77 4.52 1.40 16.88", "the saddle": "Mo49 3.66 5.13 12.62; Mo50 2.68 7.69 12.62; Mo51 5.41 0.02 12.71; Mo52 4.42 2.50 12.66; Mo53 6.51 5.20 12.64; Mo54 5.47 7.73 12.65; Mo55 8.19 -0.03 12.63; Mo56 7.23 2.65 12.69; Mo61 0.84 5.08 12.72; Mo64 1.81 2.50 12.61; W65 5.09 3.84 14.88; C66 5.11 5.91 14.02; O67 4.18 6.89 14.19; C68 6.10 1.71 14.08; O69 6.12 0.52 14.63; C70 2.99 3.76 13.99; O71 1.71 3.69 14.39; C72 6.89 4.03 15.81; O73 7.87 4.13 16.38; C74 4.09 4.97 16.22; O75 3.51 5.60 16.97; C76 4.55 2.34 16.13; O77 4.20 1.51 16.83", "the path's end": "Mo49 3.58 5.14 12.50; Mo50 2.75 7.71 12.69; Mo51 5.41 0.03 12.66; Mo52 4.44 2.51 12.68; Mo53 6.41 5.21 12.69; Mo54 5.52 7.68 12.61; Mo55 8.25 -0.04 12.58; Mo56 7.15 2.61 12.79; Mo61 0.86 5.10 12.72; Mo64 1.82 2.50 12.61; W65 4.97 4.18 14.79; C66 4.77 6.18 13.98; O67 4.29 7.38 14.33; C68 6.97 1.12 14.03; O69 6.82 -0.03 14.51; C70 2.96 3.75 13.98; O71 1.67 3.73 14.36; C72 6.79 4.51 15.64; O73 7.78 4.69 16.19; C74 3.96 5.03 16.32; O75 3.37 5.55 17.15; C76 4.90 2.40 15.80; O77 4.82 1.44 16.41"}, "run_times": ["search for the step's paths with the learned potential PET-MAD and D3(BJ) (77 atoms): 2,689 s on 16 vCPUs (AMD EPYC).", "first guesses at the step's saddles with the learned potential PET-MAD and D3(BJ) (77 atoms): 275 s on 16 vCPUs (AMD EPYC).", "searches for saddles and their ends with a learned potential, and not DFT, 3 runs (77 atoms): 24 to 808 s each on one shared H100.", "turning groups about their bonds, with no energies: 2 s on 4 vCPUs (AMD EPYC).", "relaxations with a learned potential, and not DFT, 2 runs (77 atoms): 32 to 117 s each on one shared H100.", "checks of the proposed structures with the learned potential PET-MAD and D3(BJ), 2 runs (77 atoms): 28 to 214 s each on 8 vCPUs (AMD EPYC, Intel Xeon).", "r²SCAN+rVV10 relaxation in our DFT code, with the learned potential PET-MAD choosing the steps, 8 runs (64 to 77 atoms): 102 to 1,100 s each on 16 vCPUs (AMD EPYC, Intel Xeon).", "r²SCAN+rVV10 single point in our DFT code, with a search for lower electronic states, 11 runs (64 to 77 atoms): 613 to 2,233 s each on 16 vCPUs (AMD EPYC, Intel Xeon).", "r²SCAN+rVV10 relaxation of a molecule in our DFT code, with the learned potential PET-MAD choosing the steps, 2 runs (13 atoms): 105 to 215 s each on 8 vCPUs (AMD EPYC).", "r²SCAN+rVV10 single point of a molecule in our DFT code, with a search for lower electronic states (13 atoms): 50 s on 8 vCPUs (AMD EPYC).", "r²SCAN+rVV10 search for saddles and their ends in our DFT code, with the learned potential PET-MAD choosing the steps (77 atoms): 7,969 s on 16 vCPUs (AMD EPYC).", "search for the lowest product with the learned potential PET-MAD and D3(BJ) (77 atoms): 342 s on 16 vCPUs (AMD EPYC).", "rev-vdW-DF2 single point in our DFT code, with a search for lower electronic states, 2 runs (64 to 77 atoms): 469 to 510 s each on 16 vCPUs (AMD EPYC).", "RPBE single point in our DFT code, with a search for lower electronic states, 2 runs (64 to 77 atoms): 401 to 419 s each on 16 vCPUs (AMD EPYC).", "rev-vdW-DF2 single point of a molecule in our DFT code, with a search for lower electronic states (13 atoms): 41 s on 8 vCPUs (AMD EPYC).", "RPBE single point of a molecule in our DFT code, with a search for lower electronic states (13 atoms): 24 s on 8 vCPUs (AMD EPYC).", "rev-vdW-DF2 single points on 3 structures in our DFT code, with a search for lower electronic states (77 atoms): 1,519 s on 16 vCPUs (AMD EPYC).", "RPBE single points on 3 structures in our DFT code, with a search for lower electronic states (77 atoms): 1,609 s on 16 vCPUs (AMD EPYC).", "r²SCAN+rVV10 force constants by finite differences in our DFT code, 4 runs (64 to 77 atoms): 321 to 5,395 s each on 16 vCPUs (AMD EPYC).", "r²SCAN+rVV10 force constants by finite differences in our DFT code (13 atoms): 570 s on 8 vCPUs (AMD EPYC)."]}